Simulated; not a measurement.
{"formula": "C11H9F2NO2", "space_group": "P-1", "property": "band gap under pressure", "method": {"name": "r²SCAN+rVV10, from cells of slightly less and more volume with the shape and atoms relaxed, at 0 K", "program": "dft", "known_error": "In our tests of r²SCAN on nine mostly stiff crystals without moments, the gap's dE/d ln V was on average 1.0 eV from the measured one and its dE/dP 7 meV per GPa, though a soft crystal's error per GPa can be many times that."}, "notes": ["Its molecules, chains or layers are only weakly bound to one another, so the modulus, and any slope per GPa, is rough.", "The remaining notes are on the crystal's structure and ground state.", "In a crystal of molecules, the gap in r²SCAN+rVV10 was typically 35 to 45% narrower than by G₀W₀ in our tests."], "caution": "Some of these results are doubtful; see the notes after them.", "values": {"gap_slope_with_pressure_meV_per_GPa": -77.4, "gap_slope_with_log_volume_eV": 0.93, "least_direct_gap_slope_with_log_volume_eV": 1.32, "hydrostatic_bulk_modulus_GPa": 12.0}, "structure": {"cell": {"a": 5.26, "b": 7.894, "c": 12.194, "alpha": 109.84, "beta": 92.55, "gamma": 101.47}, "sites": [["C", "2i", 0.0076, 0.0982, 0.1744], ["C", "2i", 0.0099, 0.0771, 0.2822], ["C", "2i", 0.2135, 0.6669, 0.1886], ["C", "2i", 0.227, 0.2006, 0.1442], ["C", "2i", 0.2368, 0.1615, 0.3633], ["C", "2i", 0.2665, 0.6621, 0.3786], ["C", "2i", 0.3103, 0.1718, 0.4791], ["C", "2i", 0.3682, 0.7568, 0.1145], ["C", "2i", 0.4381, 0.7204, 0.4873], ["C", "2i", 0.4532, 0.2864, 0.2216], ["C", "2i", 0.4548, 0.2665, 0.3312], ["H", "2i", 0.0307, 0.7123, 0.2012], ["H", "2i", 0.1608, 1.0018, 0.6957], ["H", "2i", 0.1658, 0.9633, 0.8891], ["H", "2i", 0.1718, 0.5167, 0.1466], ["H", "2i", 0.1783, 0.5797, 0.5757], ["H", "2i", 0.1961, 0.1117, 0.5335], ["H", "2i", 0.2163, 0.2134, 0.0586], ["H", "2i", 0.4249, 0.9078, 0.1527], ["H", "2i", 0.3781, 0.6337, 0.8007], ["O", "2i", 0.0449, 0.5668, 0.3605], ["O", "2i", 0.3755, 0.7251, 0.2983], ["N", "2i", 0.3528, 0.6641, 0.5768], ["F", "2i", 0.2224, 0.7069, 0.0082], ["F", "2i", 0.4092, 0.3087, 0.9068]], "relaxed_in": "r²SCAN+rVV10", "starting_structure": "a measured one from the Crystallography Open Database"}, "ground_state": {"method": "r²SCAN+rVV10", "program": "dft", "energy_above_hull_meV_per_atom": 262, "band_gap_eV": 2.78, "magnetic_order": "none"}, "notes_on_the_results": {"notes": ["With 2% less and more volume (steps of 0.02 in ln V), and the shape and atoms relaxed, the pressure changes by +0.26 and −0.22 GPa, which is a bulk modulus of 12.0 GPa. Each 1% of volume changes a by 0.53%, b by 0.33% and c by 0.13%, and the angles too.", "The r²SCAN+rVV10 gap changes by −19 meV when squeezed and by +18 meV when stretched, so dE/d ln V is 0.93 eV and dE/dP is −77.4 meV per GPa.", "The least direct gap changes by −27 meV when squeezed and by +25 meV when stretched, so its dE/d ln V is 1.32 eV and its dE/dP is −109.8 meV per GPa.", "A slope of under 1 eV in the volume is within the method's error, so even its sign is unsure.", "The remaining notes are on the crystal's structure and ground state.", "Its volume ends 9% smaller than in the measured structure from which it began. The calculation leaves out thermal and zero-point expansion."]}, "run_times": {"this_property": ["r²SCAN+rVV10 relaxation in a fixed cell, 11 runs (50 atoms, 105 k-points): from 30 s (1 step) to 2.5 min (9 steps) on 16 vCPUs (Intel Xeon), summing to 14 min.", "r²SCAN+rVV10 single point with band energies, 3 runs (50 atoms, 24 k-points): from 16 s (bands at 36 k-points) to 19 s (bands at 42 k-points) on 16 vCPUs (Intel Xeon), summing to 52 s.", "Together these used 4.1 vCPU-hours."]}}